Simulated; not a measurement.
{"formula": "MgAu4Zn2", "space_group": "I4/mmm", "property": "electric field gradients and quadrupole couplings", "method": {"name": "r²SCAN", "program": "dft", "known_error": "These runs use's own PAW data, which differ from the ground state's."}, "notes": ["The gradients are for atoms at rest. Vzz is the tensor's principal value of largest size. A coupling is the size of eQVzz/h, for the isotope's tabulated quadrupole moment Q (Stone, IAEA, INDC(NDS)-0833, 2021).", "Spin–orbit coupling is left out, which can move the gradients at and beside Au. In our tests it moved some heavy elements' by next to nothing, and Bi's in Bi₂Se₃ by over half."], "caution": "Some of these results are doubtful; see the notes after them.", "values": {"sites": {"Mg": {"Vzz_1e21_V_per_m2": 1.4, "asymmetry": 0.0, "isotope": "25Mg", "quadrupole_coupling_size_MHz": 6.72, "highest_NQR_line_MHz": 2.02}, "Au": {"Vzz_1e21_V_per_m2": 23.7, "asymmetry": 0.83, "Vzz_axis": "at right angles to c", "isotope": "197Au", "quadrupole_coupling_size_MHz": 314, "highest_NQR_line_MHz": 174}, "Zn": {"Vzz_1e21_V_per_m2": 0.8, "asymmetry": 0.35, "isotope": "67Zn", "quadrupole_coupling_size_MHz": 2.35, "highest_NQR_line_MHz": 0.688}}}, "structure": {"cell": {"a": 6.629, "c": 5.616}, "sites": [["Mg", "2a", 0, 0, 0], ["Au", "8f", 0.25, 0.25, 0.25], ["Zn", "4c", 0, 0.5, 0]], "relaxed_in": "r²SCAN", "starting_structure": "a calculated one from the Alexandria database"}, "ground_state": {"method": "r²SCAN", "program": "dft", "energy_above_hull_meV_per_atom": 68, "magnetic_order": "none"}, "notes_on_the_results": {"notes": ["By Löwdin's projections in the DFT code, Au's d orbitals hold 9.80 electrons, and dxy + dx²−y² − (dxz + dyz)/2 − dz² is −0.04, with z along the axis of Vzz. These counts move charge from anions to cations, so they compare only between sites with like neighbours, and to about 0.03 electron. A positive imbalance makes Vzz more positive, but uneven p orbitals, which aren't counted, often outweigh it.", "The gradient at Au is less sure than the known error says. Those of linear gold(I) were 11 to 38% too small, and those of square-planar gold(III) up to 1.9 mm/s off, most of all where the measured one is near zero.", "At Mg and Zn, a coarser mesh of k-points may change the gradient by up to a quarter, or by 0.04 × 10²¹ V/m² where it is small.", "Where the asymmetry is near 1, Vzz's sign and axis say little."]}, "run_times": {"this_property": ["r²SCAN single point with electric field gradients (7 atoms, 15×15×15 k-mesh): 24 s on 4 vCPUs (AMD EPYC).", "r²SCAN single point with electric field gradients on a coarser k-mesh as a check (7 atoms, 1,536 k-points): 19 s on 4 vCPUs (Intel Xeon).", "r²SCAN single point (7 atoms, 9×9×9 k-mesh): 19 s on 4 vCPUs (AMD EPYC).", "Together these used 4.1 vCPU-minutes."]}}